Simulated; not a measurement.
{"formula": "CsPd2F5", "space_group": "Imma", "property": "Raman spectrum", "method": {"name": "harmonic modes at Γ, from force constants by displacements in r²SCAN, and Raman tensors by perturbation theory in PBEsol, with Placzek's formula for a powder's areas at 532 nm and 300 K, off resonance", "program": "The DFT code, with our own scripts for the modes, their symmetries and their areas", "known_error": "In our tests on 11 magnets with a gap, ten of them with a U, half of 62 measured Raman lines were met within 1.2%, and nine in ten within 3.8%."}, "notes": ["Strongest means of largest area. Widths aren't calculated, and a narrow line may stand taller.", "At third order the DFT code takes a magnet only in a GGA without a U, whose gap is usually far too narrow, and the response may then be several times too large. So the lines' areas, the permittivity and any longitudinal frequency are unsettled, and nothing that rests on them counts as a value.", "Only a few kinds of bond are examined in naming a mode's motion, so it may also stretch others.", "Scattering by magnons is left out.", "The remaining notes are on the crystal's structure and ground state.", "r²SCAN can choose the wrong magnetic order, or give one to a crystal that really has none."], "caution": "Some of these results are doubtful; see the notes after them.", "structure": {"cell": {"a": 6.47, "b": 7.925, "c": 10.732}, "sites": [["Cs", "4e", 0, 0.25, 0.6105], ["Pd", "4a", 0, 0, 0], ["Pd", "4c", 0.25, 0.25, 0.25], ["F", "4e", 0, 0.25, 0.9174], ["F", "16j", 0.2542, 0.0736, 0.1204]], "relaxed_in": "r²SCAN", "starting_structure": "a measured one from the Crystallography Open Database"}, "values": {"lines_allowed_by_symmetry": 18, "strongest_line_cm-1": null, "strongest_line_percent_of_area": null, "strongest_line_efficiency_1e-9_per_cm_per_sr": null, "total_efficiency_1e-9_per_cm_per_sr": null, "lines": [{"frequency_cm-1": 49, "symmetry": "Ag", "area_percent_of_strongest": null, "kinetic_energy_and_motion": "Cs 100%"}, {"frequency_cm-1": 61, "symmetry": "B3g", "area_percent_of_strongest": null, "kinetic_energy_and_motion": "Cs 54%, F 46%"}, {"frequency_cm-1": 64, "symmetry": "B1g", "area_percent_of_strongest": null, "kinetic_energy_and_motion": "F 100%"}, {"frequency_cm-1": 66, "symmetry": "B2g", "area_percent_of_strongest": null, "kinetic_energy_and_motion": "Cs 100%"}, {"frequency_cm-1": 92, "symmetry": "B3g", "area_percent_of_strongest": null, "kinetic_energy_and_motion": "F 55%, Cs 45%"}, {"frequency_cm-1": 122, "symmetry": "B2g", "area_percent_of_strongest": null, "kinetic_energy_and_motion": "F 100%"}, {"frequency_cm-1": 170, "symmetry": "B2g", "area_percent_of_strongest": null, "kinetic_energy_and_motion": "F 100%"}, {"frequency_cm-1": 179, "symmetry": "Ag", "area_percent_of_strongest": null, "kinetic_energy_and_motion": "F 100%"}, {"frequency_cm-1": 201, "symmetry": "Ag", "area_percent_of_strongest": null, "kinetic_energy_and_motion": "F 100%"}, {"frequency_cm-1": 219, "symmetry": "B1g", "area_percent_of_strongest": null, "kinetic_energy_and_motion": "F 100%"}, {"frequency_cm-1": 243, "symmetry": "B2g", "area_percent_of_strongest": null, "kinetic_energy_and_motion": "F 100%"}, {"frequency_cm-1": 246, "symmetry": "B3g", "area_percent_of_strongest": null, "kinetic_energy_and_motion": "F 100%"}, {"frequency_cm-1": 280, "symmetry": "Ag", "area_percent_of_strongest": null, "kinetic_energy_and_motion": "F 100%"}, {"frequency_cm-1": 357, "symmetry": "B3g", "area_percent_of_strongest": null, "kinetic_energy_and_motion": "F 100%; stretches Pd–F"}, {"frequency_cm-1": 436, "symmetry": "B1g", "area_percent_of_strongest": null, "kinetic_energy_and_motion": "F 100%; stretches Pd–F"}, {"frequency_cm-1": 475, "symmetry": "B3g", "area_percent_of_strongest": null, "kinetic_energy_and_motion": "F 100%; stretches Pd–F"}, {"frequency_cm-1": 479, "symmetry": "B2g", "area_percent_of_strongest": null, "kinetic_energy_and_motion": "F 100%; stretches Pd–F"}, {"frequency_cm-1": 510, "symmetry": "Ag", "area_percent_of_strongest": null, "kinetic_energy_and_motion": "F 100%; stretches Pd–F"}], "optical_modes_by_where_symmetry_allows_them": {"Raman": "5Ag + 3B1g + 5B2g + 5B3g", "infrared": "8B1u + 7B2u + 7B3u", "neither Raman nor infrared": "5Au"}, "mean_electronic_permittivity_in_PBEsol": null}, "ground_state": {"method": "r²SCAN", "program": "dft", "energy_above_hull_meV_per_atom": 0, "magnetic_order": "antiferromagnetic"}, "notes_on_the_results": {"notes": ["Its lines under 50 cm⁻¹ aren't counted among the strongest, in the shares or in the efficiencies. They lie close to the laser's own line, and their areas go nearly as the inverse square of an unsure frequency. As calculated, and in percent of the strongest line above 50 cm⁻¹, the area is 4 at 49 cm⁻¹.", "By the unsettled areas, the line of largest area above 50 cm⁻¹, at 280 cm⁻¹ and of symmetry Ag, has an efficiency of 9166 × 10⁻⁹ per cm and steradian, and 26% of the area of all the lines above 50 cm⁻¹. Together, they have 34648 × 10⁻⁹ per cm and steradian.", "The line at 201 cm⁻¹ is 78% as strong as the strongest, so the calculation's error could make them change places.", "In the vibration at 280 cm⁻¹, with the largest move of an atom taken as 0.1 Å, the first-order changes of length include +0.01 to +0.07 Å for Pd–F (1.97 to 2.17 Å long, and changing most at 2.17) and −0.08 to 0.00 Å for Cs–F (3.02 to 3.29 Å long, and changing most at 3.02).", "For the three strongest lines above 50 cm⁻¹ by the unsettled areas, the sites with at least 15% of the kinetic energy are: F2 (90%) in the Ag line at 280 cm⁻¹; F1 (70%) and F2 (30%) in the Ag line at 201 cm⁻¹; F2 (100%) in the Ag line at 510 cm⁻¹. An element's sites are numbered in the structure's order.", "The Raman tensors hadn't quite settled with the k-points and the real-space grids. The DFT code bounds their error by 17% of the largest entry, and a strength goes as their square.", "With a least direct gap of only 0.51 eV in PBEsol, the Raman strengths are rough, and in our test a gap of 1.2 eV gave ZnO the wrong strongest line. They grow fast as a gap narrows, so any error in the gap shows in them, and a laser of 2.33 eV that is near the real gap, or above it, gives other strengths, by resonance.", "A separate calculation of its harmonic spectrum, by frozen waves, found no imaginary mode at its own wavevectors.", "The remaining notes are on the crystal's structure and ground state.", "Without a U, the gap in r²SCAN of a compound with moments on an open d shell can be several times too narrow."]}, "run_times": {"this_property": ["r²SCAN finite-difference Γ-point phonons with their ground state, 2 runs (16 atoms, spin-polarised): 8.2 min (75 k-points) and 43 min (384 k-points) on 16 vCPUs (Intel Xeon).", "PBEsol single point, 2 runs (16 atoms, 45 k-points, spin-polarised): 13 to 26 s each on 4 vCPUs (Intel Xeon).", "PBEsol single point (16 atoms, 144 k-points, spin-polarised): 12 s on 16 vCPUs (Intel Xeon).", "PBEsol DFPT Raman tensors and χ⁽²⁾ with their ground state (16 atoms, 4×4×4 k-mesh, 6×6×6 k-mesh for the field's response in a reduced basis, spin-polarised): 42 min on 16 vCPUs (Intel Xeon).", "PBEsol single point with band energies, 2 runs (16 atoms, 144 k-points, spin-polarised): 13 s (bands at 22 k-points) and 22 s (bands at 166 k-points) on 16 vCPUs (Intel Xeon).", "Together these used 25 vCPU-hours."]}}